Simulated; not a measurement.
{"formula": "In2AsP", "space_group": "I-42d", "property": "large polarons", "method": {"name": "r²SCAN+rVV10, by Fröhlich's model and Feynman's solution of it, from the band masses, the Born charges and the vibrations at Γ, with the response to a field in r²SCAN", "program": "dft", "known_error": "In our tests on six simple semiconductors and halides, the electrons' coupling lay within 20% of the value that follows from measurements in five (listed by Devreese, arXiv:cond-mat/0004497) and was half of it in CuCl (whose measured phonon we took from memory), and holes, edges of d or f bands and compounds of Pb, Bi or Po weren't tested."}, "notes": ["Spin–orbit coupling is left out. Where an edge is made of the levels of In or As, other than s levels, it can change that carrier's mass severalfold, and the other values change with the mass.", "Masses are in electron masses, at the polar phonons' energy from each band edge, and α is the Fröhlich coupling. The model leaves out short-range forces, which can trap a carrier whatever its α."], "caution": "Some of these results are doubtful; see the notes after them.", "structure": {"cell": {"a": 5.984, "c": 11.958}, "sites": [["In", "8d", 0.2606, 0.25, 0.125], ["As", "4a", 0, 0, 0], ["P", "4b", 0, 0, 0.5]], "relaxed_in": "r²SCAN+rVV10", "starting_structure": "a calculated one from the Alexandria database"}, "values": {"electron_frohlich_coupling": 0.077, "electron_polaron_binding_meV": 2.8, "electron_polaron_mass_m_e": 0.046, "hole_frohlich_coupling": 0.249, "hole_polaron_binding_meV": 8.9, "hole_polaron_mass_m_e": 0.48, "mean_longitudinal_polar_phonon_meV": 36}, "ground_state": {"method": "r²SCAN+rVV10", "program": "dft", "energy_above_hull_meV_per_atom": 2, "magnetic_order": "none"}, "notes_on_the_results": {"notes": ["ε∞ is 11.04 and ε₀ is 14.0, and 1/ε∞ − 1/ε₀, as a mean over directions, is 0.0189. The longitudinal polar modes that screen most lie between 28 and 41 meV.", "Electrons, at Γ: the conductivity mass is 0.046, and α uses ⟨√m⟩² = 0.043. Summed over the polar modes, α is 0.08, and with a mean phonon of 36 meV the length √(ħ/2mω) is 49.7 Å. The polaron is bound by 2.8 meV, and its mass is 0.046.", "Holes, at Γ: the conductivity mass is 0.46, and α uses ⟨√m⟩² = 0.45, over 3 bands. Summed over the polar modes, α is 0.25, and with a mean phonon of 36 meV the length √(ħ/2mω) is 15.4 Å. The polaron is bound by 8.9 meV, and its mass is 0.48. By direction and band, the masses run from about 0.040 to 1.9 or more, so one mass stands for them only roughly.", "Each band within 0.12 eV of an edge is calculated out to 0.4 Å⁻¹ from it, and interpolated smoothly between the calculated directions. The conductivity mass is from the carriers' mean squared speed in those bands, by Boltzmann's weights. Their kT is set to two fifths of the phonons' energy, so that a parabolic band's current would be carried at that energy.", "For the coupling and the range of masses, a band is taken as a parabola in each direction, which understates α and the polaron's mass where it flattens further out. Where it doesn't reach the phonons' energy, the parabola is fitted where it comes nearest to that, and is rough. In the coupling, a split-off band counts by its Boltzmann factor at 300 K, or is left out if it's over 0.04 eV away and flat in some direction. A polaron's mass is the conductivity mass times the factor that Feynman's whole solution gives for the ellipsoid that best fits its band.", "With so narrow a calculated gap, ε∞ and a light band's mass can be far off, and the polarons' values with them.", "The remaining notes are on the crystal's structure and ground state.", "At its size, the gap in r²SCAN+rVV10 is typically 20 to 40% too narrow, by our tests, and can be under half the real one."]}, "run_times": {"this_property": ["r²SCAN+rVV10 finite-difference Γ-point phonons with their ground state (8 atoms, 200 k-points): 2.3 min on 16 vCPUs (AMD EPYC).", "r²SCAN DFPT permittivity and Born charges with their ground state (8 atoms, 200 k-points, 6,240-point k-mesh for the field's response in a reduced basis): 14 min on 32 vCPUs (AMD EPYC).", "r²SCAN+rVV10 single point with band energies (8 atoms, 147 k-points, bands at 49 k-points): 26 s on 4 vCPUs (AMD EPYC).", "Together these used 8.2 vCPU-hours."]}}